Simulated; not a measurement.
{"formula": "Y3In3ZrSe8", "space_group": "R-3m", "property": "infrared spectrum", "method": {"name": "r²SCAN+rVV10, from the harmonic vibrations at Γ and the Born charges, with the response to a field in r²SCAN", "program": "dft", "known_error": "In our tests of r²SCAN on 200 measured infrared and Raman lines of 41 crystals, half of the frequencies were within 1.6% and nine in ten within 7%, soft ones worst, but no intensity was compared with a measurement."}, "notes": ["By symmetry, the optical modes are 3A1g + 4Eg, seen in Raman spectra alone; 7A2u + 10Eu, seen in infrared spectra alone; and 3A1u + A2g, seen in neither.", "Only a few kinds of bond are examined in naming a mode's motion, so it may also stretch others.", "The lines are at their harmonic, transverse frequencies. Stability away from Γ wasn't calculated. Intensities are areas, averaged over directions and for a mole of the formula as it's written. A relative one has the largest as 100, and is null where symmetry forbids the line. Brackets give the direction of the field that is absorbed. Only the main shares of the kinetic energy are given."], "caution": "Some of these results are doubtful; see the notes after them.", "values": {"infrared_active_lines": 17, "strongest_line_cm-1": null}, "structure": {"cell": {"a": 8.073, "c": 22.926}, "sites": [["Y", "9d", 0.5, 0, 0.5], ["In", "9e", 0.5, 0, 0], ["Zr", "3b", 0, 0, 0.5], ["Se", "6c", 0, 0, 0.2372], ["Se", "18h", 0.1591, 0.8409, 0.5689]], "relaxed_in": "r²SCAN+rVV10", "starting_structure": "a calculated one from the Alexandria database"}, "ground_state": {"method": "r²SCAN+rVV10", "program": "dft", "energy_above_hull_meV_per_atom": 34, "magnetic_order": "none"}, "notes_on_the_results": {"notes": ["In r²SCAN+rVV10 the least direct gap is only 0.20 eV, under our limit of 0.3 eV, below which the response to a field may not be converged. So the spectrum's numbers are only as calculated, and none but the number of lines counts as a value.", "The second strongest line, at 158 cm⁻¹, is 84% as strong as the strongest, so a small error could make them change places.", "The Born charges, as means over directions and each element's atoms, are 3.70 for Y, 2.51 for In, 4.80 for Zr and −2.93 for Se. A line's dipole needn't follow from the mean Born charges, since their principal values run from 1.91 to 5.40 for Y and from 1.42 to 4.04 for In.", "The highest longitudinal wave lies at 241 cm⁻¹.", "The remaining notes are on the crystal's structure and ground state.", "In r²SCAN+rVV10, a gap as narrow as this crystal's is often half the real one, or less."]}, "run_times": {"this_property": ["r²SCAN+rVV10 finite-difference Γ-point phonons with their ground state (15 atoms, 108 k-points): 6.3 min on 16 vCPUs (Intel Xeon).", "r²SCAN DFPT permittivity and Born charges with their ground state (15 atoms, 108 k-points, 6×6×6 k-mesh for the density and further k-points of its own for the field's response): 1.8 min on 16 vCPUs (Intel Xeon).", "Together these used 2.1 vCPU-hours."]}}